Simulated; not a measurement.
{"formula": "Na2LiSbCl6", "space_group": "R3", "property": "electric field gradients and quadrupole couplings", "method": {"name": "r²SCAN+rVV10", "program": "dft", "known_error": "In our tests on 74 crystals, 83 quadrupole couplings of various elements lay typically 10% from the measured ones, and within 25% four times in five, though small ones can be far off."}, "notes": ["The gradients are for atoms at rest. Vzz is the tensor's principal value of largest size. A coupling is the size of eQVzz/h, for the isotope's tabulated quadrupole moment Q (Stone, IAEA, INDC(NDS)-0833, 2021). A site's number counts its element's sites in the structure's order.", "Spin–orbit coupling is left out, which can move the gradients at and beside Sb. In our tests it moved some heavy elements' by next to nothing, and Bi's in Bi₂Se₃ by over half.", "The remaining notes are on the crystal's structure and ground state.", "The gap of a halide in r²SCAN+rVV10 is typically 25 to 35% too narrow, by our tests.", "With spin–orbit coupling a gap in r²SCAN+rVV10 is usually too narrow, so it needn't be nearer the real one than the gap without."], "caution": "The crystal's structure or ground state is in some doubt; see the notes after the results.", "structure": {"cell": {"a": 6.784, "c": 18.097}, "sites": [["Na", "3a", 0, 0, 0], ["Na", "3a", 0, 0, 0.4966], ["Li", "3a", 0, 0, 0.2916], ["Sb", "3a", 0, 0, 0.801], ["Cl", "9b", 0.027, 0.7029, 0.8934], ["Cl", "9b", 0.0293, 0.3174, 0.3902]], "relaxed_in": "r²SCAN+rVV10", "starting_structure": "a calculated one from the Alexandria database"}, "values": {"sites": {"Na1": {"Vzz_1e21_V_per_m2": 0.4, "asymmetry": 0.0, "isotope": "23Na", "quadrupole_coupling_size_MHz": 0.997, "highest_NQR_line_MHz": 0.498}, "Na2": {"Vzz_1e21_V_per_m2": 0.168, "asymmetry": 0.0, "isotope": "23Na", "quadrupole_coupling_size_MHz": 0.422, "highest_NQR_line_MHz": 0.211}, "Li": {"Vzz_1e21_V_per_m2": 0.013, "asymmetry": 0.0, "isotope": "7Li", "quadrupole_coupling_size_MHz": 0.013, "highest_NQR_line_MHz": 0.006}, "Sb": {"Vzz_1e21_V_per_m2": -0.074, "asymmetry": 0.0, "isotope": "121Sb", "quadrupole_coupling_size_MHz": 0.968, "highest_NQR_line_MHz": 0.29}, "Cl1": {"Vzz_1e21_V_per_m2": 9.7, "asymmetry": 0.25, "Vzz_axis": "towards a neighbouring Sb", "isotope": "35Cl", "quadrupole_coupling_size_MHz": 19.2, "highest_NQR_line_MHz": 9.68}, "Cl2": {"Vzz_1e21_V_per_m2": 10.8, "asymmetry": 0.2, "Vzz_axis": "towards a neighbouring Sb", "isotope": "35Cl", "quadrupole_coupling_size_MHz": 21.3, "highest_NQR_line_MHz": 10.7}}}, "ground_state": {"method": "r²SCAN+rVV10", "program": "dft", "energy_above_hull_meV_per_atom": 38, "magnetic_order": "none"}, "notes_on_the_results": {"notes": ["By Löwdin's projections, Cl1's p orbital along the axis of Vzz holds 1.74 electrons, and the two across it 1.94 each on average; Cl2's p orbital along the axis of Vzz holds 1.71 electrons, and the two across it 1.93 each on average. These counts move charge from anions to cations, so they compare only between sites with like neighbours, and to about 0.03 electron. In our tests such counts followed large changes of a gradient, but not always those of about 10%.", "The remaining notes are on the crystal's structure and ground state.", "The crystal's relaxation moved far from the starting structure."]}, "run_times": {"this_property": ["r²SCAN+rVV10 single point with electric field gradients (10 atoms, 196 k-points): 26 s on 4 vCPUs (Intel Xeon).", "r²SCAN+rVV10 single point (10 atoms, 196 k-points): 18 s on 4 vCPUs (AMD EPYC).", "Together these used 2.9 vCPU-minutes."]}}